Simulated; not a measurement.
{"formula": "Li5AgCl6", "space_group": "C2/m", "property": "electric field gradients and quadrupole couplings", "method": {"name": "r²SCAN", "program": "dft", "known_error": "In our tests on 74 crystals, 83 quadrupole couplings of various elements lay typically 10% from the measured ones, and within 25% four times in five, though small ones can be far off."}, "notes": ["The gradients are for atoms at rest. Vzz is the tensor's principal value of largest size. A coupling is the size of eQVzz/h, for the isotope's tabulated quadrupole moment Q (Stone, IAEA, INDC(NDS)-0833, 2021). A site's number counts its element's sites in the structure's order.", "The remaining notes are on the crystal's structure and ground state.", "r²SCAN puts Cu's and Ag's filled d levels too high, so such a compound's gap is typically 1 to 2 eV too narrow, and can close."], "structure": {"cell": {"a": 6.397, "b": 11.073, "c": 6.383, "beta": 109.64}, "sites": [["Li", "2a", 0, 0, 0], ["Li", "4g", 0, 0.3348, 0], ["Li", "4h", 0, 0.1684, 0.5], ["Ag", "2d", 0, 0.5, 0.5], ["Cl", "4i", 0.2393, 0, 0.7639], ["Cl", "8j", 0.2395, 0.1745, 0.2453]], "relaxed_in": "r²SCAN", "starting_structure": "a calculated one from the Alexandria database"}, "values": {"sites": {"Li1": {"Vzz_1e21_V_per_m2": -0.051, "asymmetry": 0.55, "isotope": "7Li", "quadrupole_coupling_size_MHz": 0.05, "highest_NQR_line_MHz": 0.026}, "Li2": {"Vzz_1e21_V_per_m2": 0.032, "asymmetry": 0.18, "isotope": "7Li", "quadrupole_coupling_size_MHz": 0.031, "highest_NQR_line_MHz": 0.015}, "Li3": {"Vzz_1e21_V_per_m2": -0.015, "asymmetry": 0.76, "isotope": "7Li", "quadrupole_coupling_size_MHz": 0.014, "highest_NQR_line_MHz": 0.008}, "Ag": {"Vzz_1e21_V_per_m2": 1.07, "asymmetry": 0.47}, "Cl1": {"Vzz_1e21_V_per_m2": 1.77, "asymmetry": 0.47, "Vzz_axis": "along its bonds to Ag and Li", "isotope": "35Cl", "quadrupole_coupling_size_MHz": 3.51, "highest_NQR_line_MHz": 1.82}, "Cl2": {"Vzz_1e21_V_per_m2": 2.2, "asymmetry": 0.1, "Vzz_axis": "along its bonds to Ag and Li", "isotope": "35Cl", "quadrupole_coupling_size_MHz": 4.34, "highest_NQR_line_MHz": 2.17}}}, "ground_state": {"method": "r²SCAN", "program": "dft", "energy_above_hull_meV_per_atom": 15, "magnetic_order": "none"}, "notes_on_the_results": {"notes": ["By Löwdin's projections, Cl1's p orbital along the axis of Vzz holds 1.89 electrons, and the two across it 1.92 each on average; Cl2's p orbital along the axis of Vzz holds 1.89 electrons, and the two across it 1.92 each on average. These counts move charge from anions to cations, so they compare only between sites with like neighbours, and to about 0.03 electron. In our tests an imbalance of under 0.2 electron followed the gradient poorly."]}, "run_times": {"this_property": ["r²SCAN single point with electric field gradients (12 atoms, 192 k-points): 19 s on 4 vCPUs (Intel Xeon).", "r²SCAN single point (12 atoms, 192 k-points): 30 s on 4 vCPUs (Intel Xeon).", "Together these used 3.3 vCPU-minutes."]}}